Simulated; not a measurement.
{"formula": "Ag2Bi2SeS3", "space_group": "Imm2", "property": "infrared spectrum", "method": {"name": "r²SCAN, from the harmonic vibrations at Γ and the Born charges", "program": "dft", "known_error": "In our tests of r²SCAN on 200 measured infrared and Raman lines of 41 crystals, half of the frequencies were within 1.6% and nine in ten within 7%, soft ones worst, but no intensity was compared with a measurement."}, "notes": ["Only a few kinds of bond are examined in naming a mode's motion, so it may also stretch others.", "The lines are at their harmonic, transverse frequencies, and a negative one is imaginary. Stability away from Γ wasn't calculated. Intensities are areas, averaged over directions and for a mole of the formula as it's written. A relative one has the largest as 100. Brackets give the direction of the field that is absorbed. Only the main shares of the kinetic energy are given.", "r²SCAN can greatly overstate the polar distortion of a salt of Pb or Bi, and the frequencies and the static permittivity may then be well off.", "The remaining notes are on the crystal's structure and ground state.", "r²SCAN puts Cu's and Ag's filled d levels too high, so such a compound's gap is typically 0.6 to 1.1 eV too narrow, and can close.", "With spin–orbit coupling a gap in r²SCAN is usually too narrow, so it needn't be nearer the real one than the gap without."], "caution": "Some of these results are doubtful; see the notes after them.", "values": {"infrared_active_lines": 21, "strongest_line_cm-1": null, "as_calculated_for_the_unstable_structure": {"strongest_line_cm-1": null, "its_intensity_km_per_mol": null, "total_intensity_km_per_mol": 12059, "highest_polar_longitudinal_frequency_cm-1": 229, "lines": [{"frequency_cm-1": -110, "symmetry": "B1 (∥ a)", "relative_intensity": 100, "raman_active": true, "kinetic_energy": "S 85%", "motion": "stretches Bi–S"}, {"frequency_cm-1": -96, "symmetry": "B2 (∥ b)", "relative_intensity": 63, "raman_active": true, "kinetic_energy": "S 65%", "motion": "stretches Bi–S"}, {"frequency_cm-1": -17, "symmetry": "B2 (∥ b)", "relative_intensity": 3, "raman_active": true, "kinetic_energy": "Ag 68%, Bi 20%"}, {"frequency_cm-1": 29, "symmetry": "B1 (∥ a)", "relative_intensity": 0, "raman_active": true, "kinetic_energy": "Ag 56%, Bi 30%"}, {"frequency_cm-1": 36, "symmetry": "B2 (∥ b)", "relative_intensity": 0, "raman_active": true, "kinetic_energy": "Ag 69%, Bi 24%"}, {"frequency_cm-1": 37, "symmetry": "B1 (∥ a)", "relative_intensity": 1, "raman_active": true, "kinetic_energy": "Bi 55%, Ag 30%"}, {"frequency_cm-1": 39, "symmetry": "A1 (∥ c)", "relative_intensity": 5, "raman_active": true, "kinetic_energy": "Ag 75%", "motion": "stretches Ag–S"}, {"frequency_cm-1": 48, "symmetry": "B1 (∥ a)", "relative_intensity": 4, "raman_active": true, "kinetic_energy": "Bi 47%, Ag 44%"}, {"frequency_cm-1": 53, "symmetry": "A1 (∥ c)", "relative_intensity": 1, "raman_active": true, "kinetic_energy": "Ag 91%"}, {"frequency_cm-1": 59, "symmetry": "B2 (∥ b)", "relative_intensity": 8, "raman_active": true, "kinetic_energy": "Bi 73%"}, {"frequency_cm-1": 72, "symmetry": "B2 (∥ b)", "relative_intensity": 8, "raman_active": true, "kinetic_energy": "Se 48%, S 30%, Bi 17%"}, {"frequency_cm-1": 76, "symmetry": "A1 (∥ c)", "relative_intensity": 2, "raman_active": true, "kinetic_energy": "Bi 85%"}, {"frequency_cm-1": 91, "symmetry": "A1 (∥ c)", "relative_intensity": 17, "raman_active": true, "kinetic_energy": "Bi 45%, Se 39%"}, {"frequency_cm-1": 92, "symmetry": "B1 (∥ a)", "relative_intensity": 2, "raman_active": true, "kinetic_energy": "S 73%", "motion": "stretches Bi–S"}, {"frequency_cm-1": 126, "symmetry": "B2 (∥ b)", "relative_intensity": 1, "raman_active": true, "kinetic_energy": "S 81%", "motion": "stretches Ag–S"}, {"frequency_cm-1": 136, "symmetry": "B1 (∥ a)", "relative_intensity": 3, "raman_active": true, "kinetic_energy": "Se 49%, S 27%, Ag 24%"}, {"frequency_cm-1": 140, "symmetry": "B2 (∥ b)", "relative_intensity": 0, "raman_active": true, "kinetic_energy": "S 93%", "motion": "stretches Ag–S"}, {"frequency_cm-1": 148, "symmetry": "A1 (∥ c)", "relative_intensity": 11, "raman_active": true, "kinetic_energy": "S 65%, Se 30%", "motion": "stretches Bi–S and Ag–S"}, {"frequency_cm-1": 156, "symmetry": "B1 (∥ a)", "relative_intensity": 0, "raman_active": true, "kinetic_energy": "S 89%", "motion": "stretches Ag–S"}, {"frequency_cm-1": 192, "symmetry": "A1 (∥ c)", "relative_intensity": 1, "raman_active": true, "kinetic_energy": "S 95%", "motion": "stretches Bi–S and Ag–S"}, {"frequency_cm-1": 211, "symmetry": "A1 (∥ c)", "relative_intensity": 1, "raman_active": true, "kinetic_energy": "S 98%", "motion": "stretches Bi–S and Ag–S"}]}}, "structure": {"cell": {"a": 5.582, "b": 5.706, "c": 11.679}, "sites": [["Ag", "2a", 0, 0, 0], ["Ag", "2b", 0, 0.5, 0.2339], ["Bi", "2a", 0, 0, 0.4938], ["Bi", "2b", 0, 0.5, 0.7462], ["Se", "2a", 0, 0, 0.7532], ["S", "2a", 0, 0, 0.2587], ["S", "2b", 0, 0.5, 0.5105], ["S", "2b", 0, 0.5, 0.9956]], "relaxed_in": "r²SCAN", "starting_structure": "a calculated one from the Materials Project"}, "ground_state": {"method": "r²SCAN", "program": "dft", "energy_above_hull_meV_per_atom": 49, "magnetic_order": "none"}, "notes_on_the_results": {"notes": ["By symmetry, the optical modes are 7A1 + 7B1 + 7B2, seen in both Raman and infrared spectra.", "The mode at 110i cm⁻¹ would give the strongest line if its frequency were real. No line or strength counts as a value, since the structure is unstable.", "The Born charges, as means over directions and each element's atoms, are 2.17 for Ag, 7.45 for Bi, −5.19 for Se and −4.68 for S. A line's dipole needn't follow from the mean Born charges, since their principal values run from 1.65 to 2.44 for Ag, from 5.92 to 9.77 for Bi, from −10.94 to −1.18 for Se and from −9.76 to −1.29 for S.", "An imaginary frequency means that in r²SCAN the crystal would distort along that vibration. Moving the atoms along the vibration at 110i cm⁻¹ would lower the space group to Cm.", "Spin–orbit coupling closes the gap in r²SCAN, so these values, which leave it out, may be far off.", "The remaining notes are on the crystal's structure and ground state.", "Spin–orbit coupling takes the ground state's density of states at the Fermi level from 0.00 to 0.03 per eV per atom."]}, "run_times": {"this_property": ["r²SCAN DFPT Γ-point phonons, permittivity and Born charges with their ground state (8 atoms, 200 k-points, 1,350-point k-mesh for the density and further k-points of its own for the field's response): 77 s on 16 vCPUs (AMD EPYC)."]}}